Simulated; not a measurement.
{"formula": "KLiPaTe3", "space_group": "Cmcm", "property": "altermagnetism and spin splitting", "method": {"name": "r²SCAN+rVV10", "program": "dft", "known_error": "Its classing of a given order agreed with a second analysis for all 137 antiferromagnets in our tests, so it is as sure as the calculated order and structure."}, "notes": ["The values leave out spin–orbit coupling.", "The remaining notes are on the crystal's structure and ground state.", "Few compounds of Pa have been made, so a missing competing phase is likelier than usual.", "A partly filled 5f shell has several states in r²SCAN, and a calculation can end in one that is up to 0.1 eV per atom above the lowest, with another gap and another ranking of the magnetic orders.", "The moments on protactinium are the spins alone, without the orbital moment, which opposes the spin and is usually as large or larger. The real moments on protactinium, and their order, may be quite different, or they may vanish.", "With moments on an open 5f shell, the gap in r²SCAN+rVV10 was typically one to two thirds of HSE06's in our tests, both without spin–orbit coupling, which may narrow them.", "With spin–orbit coupling a gap in r²SCAN+rVV10 is usually too narrow, so it needn't be nearer the real one than the gap without.", "r²SCAN+rVV10 can choose the wrong magnetic order, or give one to a crystal that really has none."], "caution": "The crystal's structure or ground state is in some doubt; see the notes after the results.", "values": {"is_altermagnet": false, "largest_spin_moment_within_a_sphere_μB": 1.07, "best_other_order_less_best_altermagnet_meV_per_magnetic_atom": -3.2}, "structure": {"cell": {"a": 4.519, "b": 15.051, "c": 11.725}, "sites": [["K", "4c", 0, 0.2527, 0.25], ["Li", "4c", 0, 0.5343, 0.25], ["Pa", "4a", 0, 0, 0], ["Te", "4c", 0, 0.932, 0.25], ["Te", "8f", 0, 0.366, 0.5551]], "relaxed_in": "r²SCAN+rVV10", "starting_structure": "a calculated one from the Open Quantum Materials Database"}, "ground_state": {"method": "r²SCAN+rVV10", "program": "dft", "energy_above_hull_meV_per_atom": 0, "magnetic_order": "antiferromagnetic"}, "notes_on_the_results": {"notes": ["In the calculated order, spins are opposed in all of the Pa–Pa pairs at 4.52 Å and in all at 5.86 Å. The real crystal's pattern can be another.", "It isn't an altermagnet, since a translation takes one spin's atoms to the other's, which makes the two spins' bands the same at every k-point. Of the orders that were searched, the best altermagnet lies 3.2 meV per Pa higher.", "The remaining notes are on the crystal's structure and ground state.", "The ground state's band edges weren't searched for again with spin–orbit coupling, so its gap with that may be too wide."]}}